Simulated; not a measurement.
{"step": "Al–O + H₂ → Al–H + H–O", "site": "one of the stack's own Al–O bonds", "place": "1.3 Å into the amorphous Al₂O₃ from interface 1, amorphous HfO₂ under amorphous Al₂O₃", "stack": "amorphous HfO₂ on amorphous Al₂O₃", "series": ["the step X–Y + H₂ → X–H + H–Y (X and Y are the bond's own atoms), at the bonds of one interface in a stack of amorphous HfO₂ on amorphous Al₂O₃, at interface 1, amorphous HfO₂ under amorphous Al₂O₃"], "model": "The clean cell has 250 atoms and is 11.0 × 11.0 Å in the plane. It repeats 12 Å of amorphous HfO₂ and 11 Å of amorphous Al₂O₃, with no vacuum. The periodic stack has 12 Å of amorphous HfO₂ and 11 Å of amorphous Al₂O₃, with two abrupt interfaces and no hydrogen. Both glasses were melted and quenched together, with walls to keep their cations from mixing, on the learned potential NEP89, and then annealed on the learned potential PET-MAD, while a restraint kept the layers from polarising along the normal. This one was chosen from 8 that r²SCAN relaxed, by their energies, gaps, built-in fields and odd coordinations. r²SCAN aged it by keeping whichever of 210 local disturbances lowered it, and relaxed its atoms and its period at a fixed area. It is one model of many possible local structures.", "method": "Plane-wave PAW DFT in our DFT code, with waves that fade out about a cutoff of 510 eV and end at 561, the one k-point (¼, ¼, ¼) and 0.01 eV of Gaussian smearing. A model of springs sketched routes for this step, with its possible partners and the sides from which they meet. PET-MAD and another learned potential followed those, and proposed 2 routes. The meta-GGA r²SCAN took a single point at each one's top, and relaxed the ends of each, with all atoms free in a fixed lattice. It ran a climbing-image nudged elastic band of five inner images on 1 of them. The screened hybrid HSE06 then relaxed that route's ends and band again. The values in the double range-separated hybrid HISS are single points on HSE06's structures. The values in r²SCAN+rVV10 and the GGA RPBE are single points on r²SCAN's structures. The periodic images of each stage's fitted dipole are removed by this study's own model of layered dielectrics. Every functional's start, top and end were solved with a search for lower electronic states. This is one step at one site of one model, and another mechanism can be lower. The energies have no vibrations, tunnelling or temperature.", "known_errors": "Against 10 measured activation energies of H₂'s reaction with dangling bonds and of the H's loss, with zero-point terms, HSE06 was 0.35 eV off on average (16% of their size). That missed our marks, but beat predicting no change between like cases. The others' mean misses were: HISS 0.36 eV (17%), r²SCAN 0.39 eV (18%). At the Si and Ge of a channel, its barriers counted from H₂ in the gas were on average 0.33 eV too low (21%), and its energies to free an H atom 0.48 eV too high (18%). Some of the measured barriers count from H₂ dissolved in the oxide, which could move that first error by 0.1 eV (6%) either way. Those are all in Si, SiGe, SiC or SiO₂, and no other material's, passivant's or step's energy was checked. In 162 cases drawn at random, a wider search from another seed found a top over 0.1 eV lower in r²SCAN for 11, by up to 1.05 eV (65% of its barrier). In 124 cases, VASP's r²SCAN barrier on the same structures differed by 0.01 eV on average (0.9%).", "notes": ["In HSE06 and r²SCAN no part of the molecule ends on the bond's own Al123."], "conventions": "The reaction energy is the end's less the start's. Each is this route's own local minimum, with the reactants or the products side by side, and their lowest form can lie well under it. Atoms keep their numbers in the clean stack, but for added ones and the site's own H, which follow those, and z runs across the layers. Each near atom is given in one periodic image, so a bond may cross the cell's edge. An IAO charge is an atom's charge in our DFT code's intrinsic atomic orbitals.", "bonds_in_HSE06": {"broken": ["Hf40–O50", "O96–Al146", "O100–Al172", "Al123–O201", "Al130–O243", "H251–H252"], "formed": ["Hf2–O100", "O115–Al126", "Al172–H251", "O201–H252"]}, "barrier_eV": {"HSE06": 1.26, "HISS": 1.37, "r²SCAN": 1.33, "r²SCAN+rVV10": 1.32, "RPBE": 1.2}, "reverse_barrier_eV": {"HSE06": 0.44, "HISS": 0.6, "r²SCAN": 0.35, "r²SCAN+rVV10": 0.31, "RPBE": 0.0}, "reaction_energy_eV": {"HSE06": 0.82, "HISS": 0.76, "r²SCAN": 0.99, "r²SCAN+rVV10": 1.0, "RPBE": 1.2}, "eV over the neutral site alone and H₂ in the gas": {"start": {"HSE06": 0.89, "HISS": 0.83, "r²SCAN": 0.83, "r²SCAN+rVV10": 0.71, "RPBE": 1.29}, "top": {"HSE06": 2.15, "HISS": 2.2, "r²SCAN": 2.17, "r²SCAN+rVV10": 2.03, "RPBE": 2.49}, "end": {"HSE06": 1.71, "HISS": 1.59, "r²SCAN": 1.82, "r²SCAN+rVV10": 1.72, "RPBE": 2.49}}, "agreement_of_the_functionals": {"spread_of_the_barrier": "0.17 eV, or 13% of HSE06's barrier", "all_give_the_reaction_energy_one_sign": true}, "paths": {"HSE06": {"distance_along_it_angstrom": [0.0, 1.14, 2.02, 3.16, 4.48, 5.62, 6.79], "uncorrected_energy_eV": [0.0, 0.07, 0.02, 0.65, 1.26, 0.93, 0.83], "lengths_angstrom": {"Hf2–O100": [3.37, 3.47, 3.42, 3.26, 2.61, 2.15, 2.12], "Hf40–O50": [2.32, 2.3, 2.32, 2.51, 2.97, 3.14, 3.19], "O96–Al146": [2.07, 2.09, 2.08, 2.11, 2.17, 2.5, 2.72], "O100–Al172": [1.86, 1.85, 1.86, 1.89, 2.12, 2.72, 2.82], "O115–Al126": [2.59, 2.58, 2.6, 2.4, 2.18, 2.08, 2.02], "Al123–O201": [2.07, 2.07, 2.07, 2.56, 2.68, 2.91, 3.07], "Al123–H251": [2.6, 2.48, 2.53, 2.74, 2.98, 3.1, 3.13], "Al130–O243": [1.93, 1.94, 1.93, 1.87, 1.93, 2.06, 2.78], "Al172–H251": [2.7, 3.67, 2.9, 3.0, 1.96, 1.66, 1.62], "O201–H252": [2.01, 2.16, 1.99, 1.13, 1.0, 0.97, 1.0], "H251–H252": [0.75, 0.75, 0.75, 1.08, 1.57, 2.02, 2.66]}}, "r²SCAN": {"distance_along_it_angstrom": [0.0, 0.8, 1.49, 2.34, 3.24, 4.0, 4.69], "uncorrected_energy_eV": [0.0, 0.23, 0.85, 1.34, 1.11, 1.04, 1.0], "lengths_angstrom": {"Hf2–O100": [3.36, 3.26, 3.04, 2.63, 2.19, 2.14, 2.13], "Hf40–O50": [2.33, 2.48, 2.75, 2.89, 3.08, 3.19, 3.16], "O96–Al146": [2.06, 2.09, 2.11, 2.13, 2.32, 2.58, 2.64], "O100–Al172": [1.86, 1.88, 1.93, 2.09, 2.6, 2.74, 2.78], "O115–Al126": [2.57, 2.3, 2.24, 2.17, 2.1, 2.05, 2.02], "Al123–O201": [2.06, 2.4, 2.53, 2.62, 2.81, 2.96, 3.01], "Al123–H251": [2.62, 2.69, 2.83, 2.93, 3.03, 3.12, 3.12], "Al130–O243": [1.93, 1.92, 1.87, 1.94, 2.05, 2.18, 2.77], "Al172–H251": [2.67, 2.79, 2.73, 1.92, 1.67, 1.63, 1.62], "O201–H252": [2.02, 1.72, 1.12, 1.01, 0.98, 0.97, 1.0], "H251–H252": [0.74, 0.76, 1.14, 1.53, 1.93, 2.42, 2.64]}}}, "hydrogen's_vibrations_in_r²SCAN": {"moving_atoms_with_all_others_held": ["H251", "H252"], "harmonic_modes_per_cm": {"start": [383, 585, 669, 821, 880, 4314], "top": [713, 837, 953, 1061, 1182, 2780], "end": [835, 858, 938, 1267, 1756, 2872], "H₂ in the gas": [4437]}, "note": "The top's unstable mode needs atoms that are held here, so it isn't among these, and the top's zero-point term keeps a mode too many.", "zero_point_energy_to_add_eV": {"barrier": {"H": -0.008, "D": -0.006}, "top_over_H₂_in_the_gas": {"H": 0.19, "D": 0.14}, "reverse_barrier": {"H": -0.062, "D": -0.044}, "reaction_energy": {"H": 0.054, "D": 0.038}}}, "rates": {"about": "Estimates as (kT/h) exp(−barrier/kT), with any zero-point term above, and with no entropy or tunnelling. They are for atoms that already lie as at that end, so the supply of a reactant isn't in them. A barrier under 0.15 eV has none, nor has a path with no top between its ends, or an end that is held or that lies over a dip. The isotope ratio is from the harmonic partition functions of the modes above. An error of 0.1 eV is a factor of 18 at 125 °C, and of 6 at 400 °C.", "forward at 125 °C": {"log10_per_second": {"HSE06": -2.9, "HISS": -4.3, "r²SCAN": -3.8, "r²SCAN+rVV10": -3.7, "RPBE": -2.2}, "spread_in_decades": 2.1, "rate_over_that_with_D_for_every_moving_H": 1.4}, "forward at 400 °C": {"log10_per_second": {"HSE06": 3.8, "HISS": 2.9, "r²SCAN": 3.2, "r²SCAN+rVV10": 3.3, "RPBE": 4.2}, "spread_in_decades": 1.3, "rate_over_that_with_D_for_every_moving_H": 1.3}, "reverse at 125 °C": {"log10_per_second": {"HSE06": 8.1, "HISS": 6.1, "r²SCAN": 9.3, "r²SCAN+rVV10": 9.8}, "spread_in_decades": 3.7, "rate_over_that_with_D_for_every_moving_H": 1.6}, "reverse at 400 °C": {"log10_per_second": {"HSE06": 10.3, "HISS": 9.1, "r²SCAN": 11.0, "r²SCAN+rVV10": 11.3}, "spread_in_decades": 2.2, "rate_over_that_with_D_for_every_moving_H": 1.2}}, "electrons_in_HSE06": {"gap of amorphous HfO₂, eV": 5.55, "start": {"iao_charges": {"H251": 0.02, "H252": 0.07, "Al123": 1.26, "O201": -0.85}}, "top": {"iao_charges": {"H251": -0.32, "H252": 0.36, "Al123": 1.28, "O201": -0.78}, "localised orbitals over the valence edge of amorphous HfO₂": [{"eV": 0.91, "spin": "both", "filling": 1.0, "largest_shares": {"H251": 0.49, "O100": 0.07}}]}, "end": {"iao_charges": {"H251": -0.28, "H252": 0.38, "Al123": 1.3, "O201": -0.79}, "localised orbitals over the valence edge of amorphous HfO₂": [{"eV": 1.14, "spin": "both", "filling": 1.0, "largest_shares": {"H251": 0.56}}]}}, "ends_in_HSE06": {"start": [{"atom": "H251", "bonds_angstrom": {"H252": 0.746}}, {"atom": "H252", "bonds_angstrom": {"H251": 0.746}}, {"atom": "Al123", "bonds_angstrom": {"O221": 1.799, "O188": 1.83, "O100": 1.831, "O116": 1.931, "O201": 2.068}}, {"atom": "O201", "bonds_angstrom": {"Al158": 1.804, "Al123": 2.068, "Hf17": 2.095}, "bond_angles_degrees": [110.9, 114.6, 126.1]}], "end": [{"atom": "H251", "bonds_angstrom": {"Al172": 1.616}}, {"atom": "H252", "bonds_angstrom": {"O201": 0.998}}, {"atom": "Al123", "bonds_angstrom": {"O221": 1.737, "O116": 1.741, "O100": 1.78, "O188": 1.795}, "bond_angles_degrees": [88.4, 89.8, 96.0, 112.8, 123.8, 135.3]}, {"atom": "O201", "bonds_angstrom": {"H252": 0.998, "Al158": 1.785, "Hf17": 2.255}, "bond_angles_degrees": [108.3, 113.1, 130.3]}]}, "near_atoms_in_HSE06_angstrom": {"start": {"H252": [0.07, 0.14, 0.83], "O201": [0.02, -0.6, -1.04], "H251": [0.57, 0.31, 1.35], "Al158": [-1.35, -1.77, -1.07], "O243": [-1.4, 1.7, 1.42], "Al123": [1.7, -1.46, -0.19], "O81": [1.01, 2.43, -0.59], "O100": [2.5, 0.16, 0.11], "O188": [0.87, -2.21, 1.26], "Al157": [-1.05, 0.46, 2.67], "Hf17": [0.42, 0.87, -2.48], "Al127": [-0.79, 2.68, 0.06], "Al172": [2.48, 1.99, 0.44], "O197": [-1.12, 2.1, -1.7], "O73": [-2.13, -0.93, 2.37], "O245": [-0.46, -3.25, -0.71], "O186": [0.48, -0.12, 3.41], "O50": [1.15, -0.72, -3.89], "O221": [2.13, -2.1, -1.82], "Al149": [1.13, -1.78, 3.01], "O66": [-1.59, -1.99, -2.82], "O218": [1.94, 2.76, 1.96], "Al152": [3.81, -0.49, 1.19], "Al159": [0.41, -3.95, 0.87], "O116": [3.28, -2.15, 0.66], "O119": [3.21, -0.65, 2.85], "Hf2": [3.43, -0.87, -2.95], "O96": [4.07, 1.49, 1.47], "Al130": [-2.8, 2.4, 2.55], "Al146": [3.23, 2.28, 3.18], "Hf40": [1.46, -1.06, -6.16], "O115": [4.17, 3.72, 3.48], "Al126": [-5.23, 2.24, 4.89]}, "top, those over 0.1 Å from the start": {"H252": [0.0, 0.0, 0.0], "O201": [-0.22, -0.41, -0.88], "H251": [0.84, 0.68, 1.15], "O243": [-1.47, 1.65, 1.32], "Al123": [1.96, -1.77, -0.12], "O100": [2.71, -0.12, -0.23], "Al157": [-0.91, 0.47, 2.54], "Hf17": [0.43, 1.06, -2.5], "Al172": [2.28, 1.83, 0.5], "O197": [-1.2, 2.15, -1.75], "O50": [1.15, -0.67, -3.39], "O221": [2.16, -2.36, -1.75], "Al149": [1.24, -1.78, 3.0], "O218": [2.02, 2.86, 1.98], "Al152": [3.86, -0.57, 1.15], "O116": [3.38, -2.33, 0.77], "O119": [3.18, -0.77, 2.79], "Hf2": [3.3, -0.72, -2.7], "O96": [3.96, 1.36, 1.41], "Hf40": [1.52, -1.04, -6.31], "O115": [4.29, 3.59, 3.69], "Al126": [-5.36, 2.29, 4.79]}, "end, those over 0.1 Å from the start": {"H252": [-0.65, 0.19, -0.1], "O201": [-0.41, -0.36, -0.89], "H251": [1.63, 0.77, 1.14], "O243": [-1.06, 1.28, 1.1], "Al123": [2.07, -2.02, -0.19], "O100": [2.87, -0.47, -0.55], "O188": [0.94, -2.27, 1.19], "Hf17": [0.47, 1.01, -2.46], "Al172": [2.42, 2.07, 0.58], "O50": [1.17, -0.78, -3.17], "O221": [2.23, -2.69, -1.79], "Al149": [1.27, -1.73, 2.92], "O218": [2.26, 3.11, 2.04], "Al152": [3.82, -0.55, 1.03], "O116": [3.41, -2.42, 0.84], "O119": [3.16, -0.76, 2.72], "Hf2": [3.31, -0.76, -2.6], "O96": [4.04, 1.31, 1.15], "Al130": [-3.03, 2.42, 2.69], "Al146": [3.09, 2.45, 3.42], "Hf40": [1.58, -1.11, -6.32], "O115": [4.25, 3.68, 3.96], "Al126": [-5.5, 2.38, 4.86]}}, "run_times": ["r²SCAN relaxation in our DFT code (250 atoms): 68 s on 16 vCPUs (AMD EPYC).", "r²SCAN single point with a search for lower states in our DFT code, 4 runs (250 to 252 atoms): 233 to 1,303 s each on 16 vCPUs (AMD EPYC, Intel Xeon).", "sketches of the reaction's routes from a model of springs: 5 s on 2 vCPUs (AMD EPYC).", "searches for saddles and their ends with a learned potential, and not DFT (252 atoms): 15 s on one shared H100.", "r²SCAN single point in our DFT code, 2 runs (252 atoms): 96 to 152 s each on 16 vCPUs (Intel Xeon).", "r²SCAN relaxation of a reaction's end in our DFT code, 4 runs (252 atoms): 136 to 301 s each on 16 vCPUs (AMD EPYC, Intel Xeon).", "search of the reaction's routes with the learned potential PET-MAD (252 atoms): 798 s on 16 vCPUs (Intel Xeon).", "r²SCAN elastic band in our DFT code (252 atoms): 1,264 s on 16 vCPUs (AMD EPYC).", "HSE06 relaxation in our DFT code (250 atoms): 497 s on 16 vCPUs (AMD EPYC).", "HSE06 single point with a search for lower states in our DFT code (250 atoms): 50 s on one H200.", "HSE06 relaxation of a reaction's end in our DFT code, 2 runs (252 atoms): 17 to 19 s each on one H100.", "HSE06 elastic band in our DFT code (252 atoms): 183 s on one H100.", "HSE06 single point with a search for lower states in our DFT code, 3 runs (252 atoms): 50 to 51 s each on one H100.", "HISS single point with a search for lower states in our DFT code, 3 runs (252 atoms): 66 to 78 s each on one H100.", "HISS single point with a search for lower states in our DFT code (250 atoms): 88 s on one H200.", "RPBE single point with a search for lower states in our DFT code, 4 runs (250 to 252 atoms): 129 to 207 s each on 16 vCPUs (AMD EPYC, Intel Xeon).", "r²SCAN+rVV10 single point with a search for lower states in our DFT code, 4 runs (250 to 252 atoms): 161 to 230 s each on 16 vCPUs (AMD EPYC).", "r²SCAN displacements of hydrogen in our DFT code, 3 runs (252 atoms): 672 to 1,079 s each on 16 vCPUs (AMD EPYC, Intel Xeon)."]}